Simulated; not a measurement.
{"formula": "Sr2Pt6AlP", "space_group": "R-3m", "property": "optical response and colour of a metal", "method": {"name": "r²SCAN", "program": "dft", "known_error": "In our tests on 21 metals, its reflectance near 633 nm missed the measured one by 4 percentage points in the median, but by 19 to 28 in copper, TiN and AuAl₂, and in an earlier test by 38 in VN."}, "notes": ["The spectrum is that of independent particles, without local fields or spin–orbit coupling. The free electrons' damping isn't calculated, but taken as 0.1 eV. The transitions between bands are smeared by 0.1 eV, and their lifetimes, which would smooth peaks and dips, are left out.", "A reflectance is a flat surface's at normal incidence, and the colour is that of its mirror reflection in daylight. They and ε are means over polarisations. The film is free-standing and has that mean ε, and the sunlight is AM1.5G. The sphere is far smaller than the wavelength, and a value for a range is a mean over photon energy. The dip is the lowest clear local minimum from 390 to 750 nm, and its place is only rough.", "The lowest plasmon is taken as the first energy at which ε₁ rises through zero with an ε₂ under 2, or under 5 if that zero is sharp."], "values": {"unscreened_plasma_energy_of_free_electrons_eV": 2.83, "least_unscreened_plasma_energy_over_polarisations_eV": 1.55, "polarisation_of_plasmon_and_onset": "across c", "lowest_plasmon_eV": null, "interband_onset_eV": null, "reflectance_percent": {"450 nm": 48, "550 nm": 51, "633 nm": 51, "650 nm": 51}, "permittivity_at_633_nm": {"ε1": 4.0, "ε2": 17}, "dip_in_reflectance": {"wavelength_nm": 460, "reflectance_percent": 47}, "interband_ε2": {"0.5 eV": 61, "0.75 eV": 36, "1 eV": 24, "1.25 eV": 18, "1.5 eV": 16, "2 eV": 17, "3 eV": 14, "5 eV": 4.8}, "colour_CIELAB": {"L*": 77, "a*": -1, "b*": 2, "C*": 3}, "sunlight_absorbed_by_an_opaque_piece_percent": 46, "daylight_through_a_10_nm_film_percent": 26, "width_of_hyperbolic_range_eV": 0.0, "absorption_of_a_small_sphere_in_water_um2_per_um3": {"400 to 700 nm": 16, "700 to 1350 nm": 5.1}, "mean_interband_ε2_from_800_to_2500_nm": 28}, "structure": {"cell": {"a": 6.476, "c": 16.799}, "sites": [["Sr", "6c", 0, 0, 0.2877], ["Pt", "18h", 0.139, 0.861, 0.1159], ["Al", "3a", 0, 0, 0], ["P", "3b", 0, 0, 0.5]], "relaxed_in": "r²SCAN", "starting_structure": "a calculated one from the Alexandria database"}, "ground_state": {"method": "r²SCAN", "program": "dft", "energy_above_hull_meV_per_atom": 77, "magnetic_order": "none"}, "notes_on_the_results": {"notes": ["The free electrons' plasma energy is 2.83 eV (3.3 across c and 1.5 along c). The plasmon is given for light polarised across c, where the crystal conducts best. That polarisation's ε₁ first rises through zero at 4.75 eV, but with an ε₂ of 4.5 that is too damped to count as a plasmon. With such a loss a zero counts only if its width is under a fifth of its energy, and this one's width is 4.06 eV. That polarisation has no plasmon up to 24 eV.", "For light polarised across c, the ε₂ of the transitions between bands is already over 1 at 0.3 eV, the lowest energy that is looked at, so no onset is given.", "At 633 nm, by axis, ε is −1.4 + 17i across c and 15 + 18i along c. Depending on the polarisation, it reflects 53% across c and 47% along c, a contrast of 5 points by the unrounded values.", "The absorption of a small sphere of it in water has no strong, clear peak between 0.5 and 5 eV, but rises to 66 μm² per μm³ by 5 eV. The sphere's plasmon needs ε₁ near −3.5 and a small ε₂.", "From 0.3 eV, the lowest energy that is looked at, to 3.17 eV, ε₁ is negative for one polarisation and positive for another, and that is the widest of several such stretches. But to count as hyperbolic it has to be larger in size than ε₂ in both, and no such range is 0.05 eV wide. Within that stretch it comes nearest at 0.80 eV, where ε is −21 + 45i across c and 8.2 + 11i along c."]}, "run_times": {"this_property": ["r²SCAN single point with independent-particle optics (10 atoms, 7×7×7 k-mesh, 168 bands, k·p interpolation between the k-points): 3.7 min on 4 vCPUs (Intel Xeon)."]}}